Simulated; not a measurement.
{"formula": "RbBeI3", "space_group": "C2/m", "property": "lattice thermal conductivity", "of": {"temperature_K": 600}, "method": {"name": "the phonons' Boltzmann equation with three-phonon, four-phonon and isotope scattering, and wave-like tunnelling between branches, on forces from r²SCAN+rVV10", "program": "The DFT code, phono3py 4.13 and FourPhonon 1.3, with our own scripts for the force constants", "known_error": "In our tests near 300 K, some in PBEsol, crystals that were too anharmonic for this method or had imaginary modes came out at 0.3 to 4 times the measured value."}, "notes": ["The crystal is taken as perfectly ordered, and any mixing of its elements on one kind of site, as in a solid solution, would usually lower the conductivity, and greatly if their masses differ widely.", "An element's sites are numbered in the order in which the structure lists them.", "Wavevectors q are in the reciprocal axes of the conventional cell.", "The values leave out spin–orbit coupling.", "The remaining notes are on the crystal's structure and ground state.", "The gap of a halide in r²SCAN+rVV10 is typically 25 to 35% too narrow, by our tests.", "With spin–orbit coupling a gap in r²SCAN+rVV10 is usually too narrow, so it needn't be nearer the real one than the gap without."], "caution": "Some of these results are doubtful; see the notes after them.", "values": {"conductivity_W_per_m_K": null}, "structure": {"cell": {"a": 12.401, "b": 10.182, "c": 5.948, "beta": 93.21}, "sites": [["Rb", "4i", 0.1711, 0, 0.7513], ["Be", "4g", 0, 0.3445, 0], ["I", "4i", 0.3957, 0, 0.2172], ["I", "8j", 0.1179, 0.2158, 0.2403]], "relaxed_in": "r²SCAN+rVV10", "starting_structure": "a calculated one from the Alexandria database"}, "ground_state": {"method": "r²SCAN+rVV10", "program": "dft", "energy_above_hull_meV_per_atom": 6, "magnetic_order": "none"}, "notes_on_the_results": {"notes": ["The conductivity isn't settled, since in displacements as large as thermal motion's at 600 K the cubic forces are 33.2% of the harmonic ones, and we trust force constants of the lattice at rest only up to 30%. The fitted force constants give no imaginary phonon.", "Its phonons' widths are on average 37.5% of their frequencies, counting none as over 100%, where we trust this perturbation theory only up to 8%. Without four-phonon scattering, whose calculated rates are unsure once they are so high, the mean width would be 17.4%. The solution itself came to 0.16 W/(m K), as a mean over directions. That and the figures below may be far off, and count as no values. In our tests, crystals that were too anharmonic mostly came out at 0.4 to 0.9 times their measured conductivities, but CuI at 4 times. The force constants were fitted to the forces in 142 randomly displaced supercells, with Born charges found by perturbation theory with r²SCAN.", "By direction, the solution came to 0.13 W/(m K) along a, 0.19 along b and 0.14 along c, and its principal values are 0.11, 0.16 and 0.19. The lowest lies 40° from a.", "The heat capacity is 1.08 MJ/(m³ K). In displacements as large as classical thermal motion's, the cubic forces are 33% of the harmonic ones. The strongest bonds set that figure, which says little of a loosely held atom. Over all the modes, most of which carry little heat, the phonons' widths are on average 37.5% of their frequencies, and would be 17.4% without four-phonon scattering. Four-phonon collisions make 49% of the scattering of those that carry the heat.", "Half of the heat is carried by phonons below 19 cm⁻¹, and nine tenths below 411, in a spectrum that reaches 492 and whose widest gap runs from 141 to 309. Half is carried by free paths of over 1.1 nm, in modes that hold 0.70% of the heat capacity. Half is carried by phonons that are faster than 1.2 km/s, and half by those that live longer than 1.0 ps. These medians follow whichever modes still carry the heat, so more scattering can raise them.", "By frequency, in steps of 50 cm⁻¹ from zero, the shares of the heat are 74, 13, 2, 0, 0, 0, 0, 0, 7 and 5%. By branch, counted from the lowest at each wavevector, the first 6 carry 18, 19, 24, 3, 2 and 2%, and the other 24 together 31%.", "These are the 8 modes with the largest shares of the heat on this mesh of 910 wavevectors, each with its number of equivalent wavevectors, its frequency, speed and lifetime, and their joint share: branch 3 at q = (0, 0, 1/13), ×2, 9 cm⁻¹, 2.2 km/s, 9.0 ps, 4.2%; branch 3 at q = (0, 1/7, 0), ×2, 12 cm⁻¹, 2.5 km/s, 5.0 ps, 3.1%; branch 3 at q = (0, 1/7, 1/13), ×4, 15 cm⁻¹, 2.4 km/s, 2.9 ps, 2.8%; branch 1 at q = (1/5, 1/7, 0), ×4, 8 cm⁻¹, 1.2 km/s, 8.1 ps, 2.5%; branch 3 at q = (1/5, 0, 0), ×2, 12 cm⁻¹, 2.1 km/s, 3.9 ps, 2.2%; branch 1 at q = (0, 0, 1/13), ×2, 4 cm⁻¹, 1.0 km/s, 21 ps, 2.1%; branch 1 at q = (0, 1/7, 1/13), ×4, 7 cm⁻¹, 1.2 km/s, 8.1 ps, 2.0%; branch 2 at q = (0, 0, 1/13), ×2, 6 cm⁻¹, 1.4 km/s, 11 ps, 1.9%. The modes nearest Γ also stand for the longer waves that the mesh misses, so their shares, and those of the lowest frequencies, depend on the mesh. The four-phonon rates are sampled at random, so the lifetime and share of a mode that is scattered mostly that way can be far off.", "It would be 33% higher without four-phonon scattering, the same with one isotope of each element, and the same by relaxation times. Tunnelling between modes gives 74% of it, or 0.11 W/(m K), which is left out of the shares of the heat above. Our own correction for the longest sound waves, which phono3py's mesh samples poorly, gives 4% of the conductivity. In grains of 100 nm, whose walls scatter every phonon, it is 0.15 W/(m K), or 94% as much. That includes 0.11 W/(m K) of tunnelling, which was calculated again with the walls' scattering added to the modes' widths. Of the heat in those grains, tunnelling aside, half is carried below 21 cm⁻¹ and nine tenths below 414, and the lowest three branches carry 59%. With tunnelling, the conductivity within such a grain is 0.13 W/(m K) along a, 0.19 along b and 0.14 along c. Tunnelling isn't calculated again for the mean values without four-phonon scattering and with one isotope of each element, but is held at 0.11 W/(m K).", "By the fitted force constants, the lowest optical mode at Γ is 24 cm⁻¹, with 98% of its kinetic energy on I (89% on I2); and the lowest mode of the waves that double the cell, at the zone-boundary point q = (1, 0, 0), is 8 cm⁻¹, with 86% of its kinetic energy on I (85% on I2) and 13% on Rb. Under 40 cm⁻¹ the fit can be off by tens of cm⁻¹, and can hide a weak instability. A mode can be low because its atoms are heavy, so these shares needn't show which atom is held most loosely.", "At 600 K its phonons are strongly damped. Heat then also shifts their frequencies, which is left out, and can change the value by a third or more.", "In its harmonic spectrum, by frozen waves, a mode at Γ or on the zone's boundary is too soft, beside the calculation's noise, to be sure of its frequency or that it's real."]}, "run_times": {"this_property": ["Drawing of randomly displaced supercells: 1 s on 4 vCPUs (AMD EPYC).", "r²SCAN+rVV10 single point, 94 runs: from 5 s (40 atoms, 4 k-points) to 28 s (50 atoms, 2 k-points) on 16 vCPUs, summing to 20 min.", "r²SCAN+rVV10 single point, 52 runs: from 12 s (30 atoms, 2 k-points) to 27 s (30 atoms, 4 k-points) on 4 vCPUs (Intel Xeon), summing to 19 min.", "r²SCAN DFPT permittivity and Born charges with their ground state (10 atoms, 30 k-points, further k-points of its own for the field's response): 20 s on 16 vCPUs (Intel Xeon).", "phono3py and FourPhonon, phonon Boltzmann transport with three-phonon scattering and randomly sampled four-phonon processes, after a fit of force constants to given forces (10 atoms, 910 three-phonon q-points): 6.4 min on 16 vCPUs (AMD EPYC).", "Together these used 8.3 vCPU-hours."]}}